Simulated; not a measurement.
{"formula": "GdZnAsO", "space_group": "P4/nmm", "property": "Bader charges", "method": {"name": "r²SCAN, with Bader's analysis of the density", "program": "our DFT code", "known_error": "In our tests on over 100 crystals, our DFT code's and VASP's mean charges of an element differed by 0.01 e in the median, and by about 0.3 e at most, in perchlorates, where our DFT code's match a calculation with all the electrons."}, "notes": ["A Bader charge is not an oxidation state: in a salt it's usually smaller, and in an alloy it also counts how the atoms share the space.", "Our own script averages the atoms' charges, and gives any maximum of the density on a bond between two like atoms of a non-metal or metalloid to those atoms.", "The remaining notes are on the crystal's structure and ground state.", "The gap in r²SCAN is typically 20 to 30% too narrow, by our tests.", "r²SCAN can choose the wrong magnetic order, or give one to a crystal that really has none."], "values": {"mean_charges_e": {"Gd": 2.05, "Zn": 0.51, "As": -1.2, "O": -1.37}, "mean_basin_volumes_Å3": {"Gd": 15.9, "Zn": 13.8, "As": 27.8, "O": 12.7}}, "structure": {"origin_choice": 2, "cell": {"a": 3.967, "c": 8.923}, "sites": [["Gd", "2c", 0.25, 0.25, 0.3738], ["Zn", "2a", 0.75, 0.25, 0], ["As", "2c", 0.25, 0.25, 0.822], ["O", "2b", 0.75, 0.25, 0.5]], "relaxed_in": "r²SCAN", "starting_structure": "a calculated one from the Materials Project"}, "ground_state": {"method": "r²SCAN", "program": "our DFT code", "energy_above_hull_meV_per_atom": 0, "magnetic_order": "antiferromagnetic"}, "run_times": {"this_property": ["Our DFT code, r²SCAN single point with Bader charges (8 atoms, 294 k-points, spin-polarised): 50 s on 4 vCPUs (AMD EPYC)."]}}